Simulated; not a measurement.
{"formula": "TbPdGa2", "space_group": "Cmcm", "property": "electric field gradients and quadrupole couplings", "method": {"name": "r²SCAN", "program": "our DFT code", "known_error": "In our tests on 74 crystals, 83 quadrupole couplings of various elements lay typically 10% from the measured ones, and within 25% four times in five, though small ones can be far off."}, "notes": ["The gradients are for atoms at rest. Vzz is the tensor's principal value of largest size. A coupling is the size of eQVzz/h, for the isotope's tabulated quadrupole moment Q (Stone, IAEA, INDC(NDS)-0833, 2021).", "The gradient at Pd is what is left of large parts that cancel. In our repeats of gradients over 0.3 × 10²¹ V/m² that passed our other checks, our DFT code's and VASP's sizes differed by over a quarter at 3 of 36 sites of Pd and 12 of 55 of Pt.", "In our tests on five metals of lanthanides with 4f in the core, each relaxed in both codes, our DFT code's and VASP's gradients at atoms other than the lanthanide and Pt differed by up to a quarter, and small ones and their asymmetries by more.", "Any hyperfine field from the 4f moments of Tb is left out.", "The remaining notes are on the crystal's structure and ground state.", "Tb is calculated as trivalent, with its 4f electrons held in the core, so their moment and levels are left out. Its PAW file is pslibrary's, regenerated with an added f projector that was set by agreement with VASP."], "caution": "Some of these results are doubtful; see the notes after them.", "structure": {"cell": {"a": 4.418, "b": 10.105, "c": 6.577}, "sites": [["Tb", "4c", 0, 0.0896, 0.25], ["Pd", "4c", 0, 0.7998, 0.25], ["Ga", "8f", 0, 0.3729, 0.0546]], "relaxed_in": "r²SCAN", "starting_structure": "a calculated one from the Materials Project"}, "values": {"sites": {"Tb": {"Vzz_1e21_V_per_m2": null}, "Pd": {"Vzz_1e21_V_per_m2": -4.27, "asymmetry": 0.77, "isotope": "105Pd", "quadrupole_coupling_size_MHz": 68.2, "highest_NQR_line_MHz": 18.7}, "Ga": {"Vzz_1e21_V_per_m2": 3.87, "asymmetry": 0.24, "Vzz_axis": "at 81° to its shortest bond (to Ga)", "isotope": "69Ga", "quadrupole_coupling_size_MHz": 16.0, "highest_NQR_line_MHz": 8.08}}}, "ground_state": {"method": "r²SCAN", "program": "our DFT code", "energy_above_hull_meV_per_atom": 0, "magnetic_order_without_4f_moments": "none"}, "notes_on_the_results": {"notes": ["In 10²¹ V/m², Vzz comes out as +6.63 (asymmetry 0.79) at Tb. That isn't given as a value, since the 4f electrons are frozen as a round shell, which leaves out their own gradient.", "By Löwdin's projections, Ga's p orbital along the axis of Vzz holds 0.72 electrons, and the two across it 0.81 each on average. These counts move charge from anions to cations, so they compare only between sites with like neighbours, and to about 0.03 electron. In our tests an imbalance of under 0.2 electron followed the gradient poorly.", "At Pd, a coarser mesh of k-points may change the gradient by up to a quarter, or by 0.04 × 10²¹ V/m² where it is small."]}, "run_times": {"this_property": ["Our DFT code, r²SCAN single point with electric field gradients, 2 runs (8 atoms): 9 s (1,350 k-points) and 20 s (2,688 k-points) on 16 vCPUs (AMD EPYC).", "Our DFT code, r²SCAN single point (8 atoms, 600 k-points): 36 s on 4 vCPUs (AMD EPYC).", "Together these used 10 vCPU-minutes."]}}